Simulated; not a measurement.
{"material": "amorphous In₂₉Zn₂₉Sn₂₅Ga₁₇ oxide", "family": "amorphous oxide semiconductors", "design": {"base": "Zn", "second": "Ga", "second_percent": 17, "third": "Sn", "third_percent": 25, "fourth": "In", "fourth_percent": 29}, "nominal_atomic_percent": {"Ga": 6.85, "In": 11.69, "O": 59.68, "Sn": 10.08, "Zn": 11.69}, "method": "One cell of this glass, which learned potentials quenched from the melt and DFT then relaxed. One cell's values scatter about the glass's. Springs kept the hot anions from pairing. So fast a quench leaves more disorder than a real glass has, and the composition may really crystallise or unmix. VASP then calculated the cells in r²SCAN+rVV10 at one k-point, without spin. A cell counts as relaxed if no force is over 0.15 eV/Å. A learned potential proposes how the ions follow a strain or a field, and directions in which it slides are pinned. That can leave one cell's modulus a fifth too high. The moduli are Voigt's averages, an upper bound. Neighbours are counted within 1.32 times the cation's usual distance to its three nearest anions, and their means are over the cations. The mean bond length averages each kind of bond's median. The formation energy is from the elements' crystals and molecules, whose runs had their own cutoff and k-meshes, with no correction. The electrons' responses are plain r²SCAN's. The spectrum is of independent electrons on a finer mesh, with the empty bands raised by HSE06's shift. Tauc's line is fitted where α is 30,000 to 200,000 per cm, and no gap is given where it ends well below the cells' lowest transitions. The index is at 633 nm, from ε∞ in a finite field, with that spectrum's dispersion.", "check_against_measurements": {"summary": "Against measurements on dense films and bulk glasses of oxides and oxynitrides, this method's mean error, and its root-mean-square error in a change, were: density 1% low and 5% (45 cases); Young's modulus 18% low and 21% (29 cases); index 1% high and 3% (34 cases); dielectric constant κ 3% low and 37% (76 cases); Tauc gap 13% low and 23% (31 cases, and 1 with no value). Over amorphous materials of all sorts, they were 1% high and 2% for 50 bond lengths, and 1% high and 13% for 53 coordination numbers. No formation energy or thermal conductivity was compared.", "properties": {"density": {"bar": "met", "least_change_taken_as_resolved": "12%"}, "Young's modulus": {"bar": "missed, with an error in a change of 21% (23% among films), against a bar of 11% and 64% for predicting no change", "least_change_taken_as_resolved": "26%"}, "refractive index": {"bar": "missed, with an error in a change of 4.1% among films, against a bar of 3.5% and 19% for predicting no change", "least_change_taken_as_resolved": "7%"}, "dielectric constant κ": {"bar": "missed, with an error in a change of 37% (45% among films), against a bar of 15% and 90% for predicting no change", "least_change_taken_as_resolved": "57%"}, "mean bond length": {"bar": "missed, with an error in a change of 2.7% among films, against a bar of 2% and 22% for predicting no change", "least_change_taken_as_resolved": "4%"}, "mean coordination number": {"bar": "missed, with an error in a change of 13% (15% among films), against a bar of 10% and 69% for predicting no change", "least_change_taken_as_resolved": "17%"}}}, "atoms_in_the_cell": {"Ga": 7, "In": 11, "O": 58, "Sn": 10, "Zn": 11}, "density_g_per_cm3": 6.013, "youngs_modulus_gpa": 88.606, "mean_coordination": 5.026, "mean_bond_length_angstrom": 2.042, "formation_energy_ev_per_atom": -1.744, "bulk_modulus_gpa": 96.973, "shear_modulus_gpa": 32.873, "failures": [], "structure_from_the_learned_potential": {"cubic_cell_side_angstrom": 10.824, "positions_angstrom": {"Ga": [[4.51, 2.298, 0.836], [9.651, 7.986, 10.273], [1.75, 7.83, 1.677], [9.665, 5.057, 4.515], [5.748, 9.441, 2.681], [3.88, 5.569, 8.464], [7.508, 3.871, 0.485]], "In": [[8.769, 6.871, 7.131], [1.734, 6.864, 6.374], [10.509, 10.415, 3.148], [3.83, 8.259, 9.677], [2.31, 2.018, 3.103], [10.784, 5.076, 1.432], [3.592, 0.628, 8.349], [7.274, 0.893, 0.671], [10.732, 9.906, 7.176], [8.514, 2.065, 5.146], [5.246, 6.78, 4.436]], "O": [[9.854, 3.303, 4.326], [7.491, 2.921, 9.733], [4.109, 10.408, 5.615], [3.302, 7.433, 0.764], [0.534, 8.504, 0.496], [10.805, 6.701, 7.691], [3.704, 2.61, 4.599], [4.505, 1.808, 9.915], [5.184, 4.83, 5.258], [10.303, 9.401, 9.199], [7.46, 0.147, 9.59], [4.924, 1.798, 7.031], [5.04, 4.209, 7.833], [2.436, 2.382, 7.55], [10.17, 6.191, 10.457], [10.653, 3.887, 8.425], [6.487, 8.11, 5.637], [3.598, 3.556, 1.82], [1.312, 8.932, 6.007], [8.071, 7.733, 9.01], [8.484, 8.622, 0.701], [4.533, 9.643, 8.303], [6.544, 10.519, 3.884], [1.488, 0.118, 8.378], [0.102, 1.473, 10.094], [5.841, 10.241, 1.036], [9.932, 1.064, 7.32], [0.778, 0.32, 1.458], [8.973, 0.851, 1.848], [2.653, 5.059, 7.036], [2.428, 6.855, 8.785], [2.853, 10.041, 10.442], [0.34, 6.058, 5.033], [7.611, 5.31, 8.106], [6.316, 2.703, 1.349], [1.209, 8.672, 3.237], [4.765, 5.66, 2.606], [5.745, 7.856, 10.58], [9.306, 3.654, 0.863], [7.784, 2.791, 6.998], [3.878, 1.101, 2.086], [6.482, 2.473, 4.429], [9.53, 6.036, 2.837], [9.187, 8.752, 6.419], [9.327, 0.215, 4.754], [1.656, 6.037, 2.198], [8.236, 5.617, 5.53], [3.905, 9.186, 2.912], [0.827, 3.127, 2.151], [1.529, 0.359, 4.134], [4.524, 5.272, 10.242], [6.488, 7.757, 2.865], [3.539, 7.693, 5.363], [5.084, 6.976, 8.114], [9.182, 8.743, 3.602], [7.174, 5.643, 0.397], [7.097, 0.141, 6.352], [1.657, 4.67, 10.644]], "Sn": [[5.524, 0.939, 5.27], [7.918, 9.539, 5.093], [3.234, 5.354, 1.032], [0.858, 10.3, 10.365], [2.66, 9.504, 4.545], [0.756, 5.62, 9.146], [6.562, 6.395, 9.413], [3.775, 3.493, 6.4], [10.409, 2.0, 1.134], [0.601, 2.039, 8.204]], "Zn": [[10.633, 7.524, 4.022], [5.818, 2.702, 8.76], [8.391, 7.526, 2.234], [5.108, 3.76, 3.496], [8.727, 3.733, 8.447], [5.774, 6.727, 1.356], [6.788, 4.471, 6.378], [7.966, 0.911, 7.94], [3.732, 10.27, 1.246], [7.099, 9.217, 10.198], [4.995, 8.711, 6.721]]}}, "structure_relaxed_by_dft": {"cubic_cell_side_angstrom": 10.818, "positions_angstrom": {"Ga": [[4.509, 2.284, 0.843], [9.626, 7.994, 10.259], [1.74, 7.83, 1.686], [9.664, 5.054, 4.496], [5.731, 9.425, 2.678], [3.864, 5.566, 8.456], [7.505, 3.867, 0.487]], "In": [[8.752, 6.87, 7.112], [1.734, 6.867, 6.375], [10.517, 10.411, 3.162], [3.818, 8.257, 9.673], [2.318, 2.031, 3.118], [10.78, 5.071, 1.423], [3.591, 0.627, 8.336], [7.28, 0.868, 0.73], [10.714, 9.923, 7.147], [8.539, 2.058, 5.164], [5.251, 6.761, 4.44]], "O": [[9.868, 3.291, 4.31], [7.482, 2.929, 9.72], [4.114, 10.402, 5.611], [3.286, 7.427, 0.754], [0.518, 8.507, 0.497], [10.787, 6.697, 7.678], [3.725, 2.59, 4.604], [4.483, 1.81, 9.906], [5.192, 4.815, 5.256], [10.297, 9.401, 9.176], [7.499, 0.164, 9.624], [4.937, 1.794, 7.037], [5.029, 4.206, 7.842], [2.437, 2.389, 7.536], [10.159, 6.195, 10.455], [10.653, 3.886, 8.427], [6.491, 8.097, 5.633], [3.575, 3.545, 1.811], [1.319, 8.933, 6.017], [8.06, 7.737, 8.993], [8.459, 8.643, 0.7], [4.524, 9.636, 8.301], [6.538, 10.512, 3.88], [1.487, 0.121, 8.361], [0.126, 1.483, 10.094], [5.822, 10.232, 1.028], [9.924, 1.095, 7.305], [0.784, 0.314, 1.458], [8.985, 0.855, 1.895], [2.654, 5.059, 7.007], [2.409, 6.86, 8.775], [2.841, 10.045, 10.425], [0.347, 6.056, 5.024], [7.607, 5.304, 8.089], [6.314, 2.694, 1.365], [1.198, 8.676, 3.249], [4.77, 5.641, 2.606], [5.733, 7.849, 10.563], [9.307, 3.64, 0.861], [7.779, 2.789, 6.991], [3.89, 1.093, 2.119], [6.506, 2.466, 4.417], [9.522, 6.034, 2.821], [9.184, 8.745, 6.408], [9.35, 0.207, 4.78], [1.652, 6.029, 2.201], [8.223, 5.622, 5.499], [3.884, 9.176, 2.907], [0.831, 3.132, 2.159], [1.538, 0.368, 4.147], [4.514, 5.272, 10.241], [6.482, 7.74, 2.87], [3.54, 7.679, 5.354], [5.078, 6.971, 8.097], [9.166, 8.748, 3.594], [7.172, 5.645, 0.39], [7.094, 0.131, 6.358], [1.654, 4.671, 10.633]], "Sn": [[5.528, 0.942, 5.266], [7.914, 9.533, 5.088], [3.231, 5.349, 1.038], [0.849, 10.293, 10.353], [2.659, 9.496, 4.554], [0.741, 5.622, 9.14], [6.557, 6.39, 9.397], [3.792, 3.492, 6.396], [10.417, 1.996, 1.144], [0.609, 2.044, 8.202]], "Zn": [[10.606, 7.528, 4.029], [5.815, 2.704, 8.762], [8.383, 7.527, 2.225], [5.142, 3.744, 3.483], [8.727, 3.728, 8.437], [5.775, 6.724, 1.35], [6.797, 4.46, 6.364], [7.951, 0.915, 7.955], [3.706, 10.271, 1.244], [7.069, 9.223, 10.177], [5.006, 8.7, 6.726]]}}, "run_times": ["melt and quench on the learned potential PET-MAD-S 1.6 (with VASP's single points, to correct its pressure), 6 runs (97 to 104 atoms): 3,368 to 4,942 s each on 16 vCPUs (AMD EPYC).", "r²SCAN+rVV10 relaxation in VASP, 6 runs (97 to 104 atoms): 1,038 to 3,301 s each on 16 vCPUs (AMD EPYC, Intel Xeon).", "r²SCAN response to a field in VASP, 4 runs (97 to 104 atoms): 2,032 to 3,230 s each on 16 vCPUs (AMD EPYC, Intel Xeon).", "r²SCAN+rVV10 force constants in VASP, 4 runs (97 to 104 atoms): 2,069 to 2,419 s each on 16 vCPUs (AMD EPYC, Intel Xeon).", "r²SCAN+rVV10 elastic constants in VASP, 6 runs (97 to 104 atoms): 2,927 to 3,905 s each on 16 vCPUs (AMD EPYC, Intel Xeon).", "HSE06 levels in VASP, 4 runs (97 to 104 atoms): 313 to 400 s each on 16 vCPUs (AMD EPYC, Intel Xeon).", "r²SCAN optical spectrum in VASP, 4 runs (97 to 104 atoms): 1,258 to 2,715 s each on 16 vCPUs (AMD EPYC, Intel Xeon)."]}